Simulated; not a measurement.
{"formula": "Ba3Hf2Se7", "space_group": "I4/mmm", "property": "relaxed structure and formation energy", "method": {"name": "r²SCAN+rVV10", "program": "dft", "known_error": "On compounds with a large volume per atom in our tests, it missed measured formation enthalpies by 0.06 eV per atom and volumes by 1.7% on average. Its competing phases and elements may have used one too. Put on one zero, their energies agreed within 0.13 meV per atom in nine of ten, but about one magnetic run in fifty ended in another state."}, "notes": ["The values with spin–orbit coupling rest on a further run, with no atom moved. All the others leave it out.", "The hull is built from a list of measured and predicted phases of these elements, in the same method. Most of those were relaxed by a learned potential and then loosely by DFT, which in a few left the potential's cell as it was.", "In our tests the cohesive energies of 22 transition metals missed by 0.4 eV per atom on average, and a compound carries its elements' errors in proportion.", "A label such as Ba1 counts that element's sites, in the structure's order.", "The formation energy is relative to bcc Ba, hcp Hf and trigonal Se.", "Our list of phases has no other structure of this formula, so none was compared."], "caution": "Some of these results are doubtful; see the notes after them.", "structure": {"cell": {"a": 5.172, "c": 26.568}, "sites": [["Ba", "2a", 0, 0, 0], ["Ba", "4e", 0, 0, 0.1804], ["Hf", "4e", 0, 0, 0.3991], ["Se", "2b", 0, 0, 0.5], ["Se", "4e", 0, 0, 0.3008], ["Se", "8g", 0, 0.5, 0.0958]], "relaxed_in": "r²SCAN+rVV10", "before_relaxation": {"source": "a calculated one from the Alexandria database", "space_group": "I4/mmm", "cell": {"a": 5.224, "c": 26.814}, "sites": [["Ba", "2a", 0, 0, 0], ["Ba", "4e", 0, 0, 0.1802], ["Hf", "4e", 0, 0, 0.399], ["Se", "2b", 0, 0, 0.5], ["Se", "4e", 0, 0, 0.3011], ["Se", "8g", 0, 0.5, 0.0959]]}}, "values": {"formation_energy_eV_per_atom": -1.974, "energy_above_hull_meV_per_atom": 50, "cohesive_energy_eV_per_atom": 5.22, "band_gap_eV": 0.63, "gap_is_direct": false, "least_direct_gap_eV": 0.97, "density_g_per_cm3": 6.18, "volume_Å3_per_atom": 29.61, "magnetic_order": "none", "formation_energy_with_spin_orbit_eV_per_atom": -1.972, "band_gap_with_spin_orbit_eV": 0.6, "least_direct_gap_with_spin_orbit_eV": 0.79, "dimensions_of_bonding": 3, "is_polar": false, "nearest_neighbours_Å": {"Hf–Se": 2.59, "Ba–Se": 3.2}, "neighbours": {"Ba1": "12 Se (8 at 3.63 and 4 at 3.66 Å) [BaSe₁₂ cuboctahedron]", "Ba2": "9 Se (1 at 3.20, 4 at 3.43 and 4 at 3.69 Å)", "Hf": "6 Se (4 at 2.59, 1 at 2.61 and 1 at 2.68 Å) [HfSe₆ octahedron, angles 87 to 93°]", "Se1": "2 Hf at 2.68 Å (180° apart) and 4 Ba at 3.66 Å", "Se2": "1 Hf at 2.61 Å and 5 Ba (1 at 3.20 and 4 at 3.69 Å)", "Se3": "2 Hf at 2.59 Å (174° apart) and 4 Ba (2 at 3.43 and 2 at 3.63 Å)"}, "lowest_mixture_of_other_formulas": [{"formula": "BaHfSe3", "space_group": "Pnma", "share_of_atoms": 0.694, "formation_energy_eV_per_atom": -1.942, "structure_is_from": "our own calculations"}, {"formula": "Ba4HfSe6", "space_group": "R-3c", "share_of_atoms": 0.306, "formation_energy_eV_per_atom": -2.208, "structure_is_from": "our own calculations"}], "energy_above_that_mixture_meV_per_atom": 50}, "notes_on_the_results": {"notes": ["A learned potential took the relaxation's first steps, and DFT finished it. Its relaxation looked for no distortion of lower symmetry, except any that an order of spins or orbitals brings. A separate calculation of its harmonic phonons, in the same method, gave an imaginary mode. That may mean that the crystal would distort at 0 K. These values are for the structure as given.", "With a gap as narrow as this crystal's, r²SCAN+rVV10 can put the wrong valley lowest, as it does in Ge.", "Through its 12 Se, Ba1 shares faces with 6 Ba and 8 Hf, and corners with 12 Ba. Through its 9 Se, Ba2 shares faces with 5 Ba and 4 Hf, edges with 4 Ba, and corners with 8 Ba and 1 Hf. Through its 6 Se, Hf shares faces with 8 Ba, and corners with 1 Ba and 5 Hf (Hf–Se–Hf 174 to 180°).", "The relaxed crystal is itself among the listed phases, one from Alexandria.", "No moments survive from a start with parallel spins.", "The band gap is indirect, from the zone-boundary point k = (0.5, 0.5, 0) to Γ. The least direct gap lies at Γ. Here k is in the reciprocal axes of the conventional cell.", "At its size, the gap in r²SCAN+rVV10 is typically 20 to 40% too narrow, by our tests, and can be under half the real one."]}, "run_times": {"relaxation_and_ground_state": ["The learned potential PET-MAD, first guess at the structure, which DFT may not use (12 atoms): 12 s on 4 vCPUs (AMD EPYC).", "r²SCAN+rVV10 single point, 4 runs (12 atoms): from 8 s (25 k-points, spin-polarised) to 17 s (200 k-points) on 4 vCPUs, summing to 45 s.", "r²SCAN+rVV10 relaxation (12 atoms, 64 k-points, 5 steps): 15 s on 4 vCPUs (AMD EPYC).", "r²SCAN+rVV10 single point with band energies, 2 runs (12 atoms, 72 k-points): 18 s (bands at 20 k-points) and 29 s (bands at 57 k-points) on 4 vCPUs (Intel Xeon).", "r²SCAN+rVV10+SOC single point with band energies (12 atoms, 49 k-points, bands at 8 k-points): 30 s on 4 vCPUs (Intel Xeon 6975P-C).", "Together these used 9.9 vCPU-minutes."]}}